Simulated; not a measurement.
{"material": "amorphous SiO₂/largely crystalline HfO₂ with an oxide layer of 75% Pb and 25% V", "family": "dipole layers between amorphous silica and largely crystalline hafnia", "design": {"dopant": "Pb", "codopant": "V", "share": 25}, "added_cations_1e14_per_cm2": {"Pb": 5.44, "V": 1.81}, "method": "Learned potentials made this structure. NEP89 quenched the two films, and PET-MAD relaxed them, and then, with every mass set to 25 u, melted the middle of the stack at 5000 K, held it at 3200 K for 4.5 ps, cooled it to 1400 K in 9 ps and then to 100 K, and relaxed it. r²SCAN at 500 eV (PAW, Γ point, dipole correction) then relaxed it for up to 12 steps, towards 0.12 eV/Å. Atoms tagged 0 stayed where the potentials put them, and those tagged 2 moved as one body. The undoped stacks' and crystalline oxides' values were calculated beforehand in the DFT code, with the same PAW files. A threshold shift is the vacuum step of a blank, which is the same stack with a layer of HfO₂, less this stack's.", "check_against_measurements": "This method missed its check: for six elements, differences between mean shifts were 0.32 V off, where 0.25 was allowed and predicting no change gives 0.44. That supports a large change's direction, and not its size. The other quantities are unchecked. No measured shift was compared for Pb. No measured shift was compared for V.", "limits": "There is no silicon channel, gate metal or fixed charge, and the layer was put at the interface by hand. The potentials have no explicit long-range electrostatics. PET-MAD's energies favour large dipoles more than r²SCAN's do, so it probably exaggerates differences between layers. The slab's free faces can set its gap. The melt's height is fixed by an assumed volume for each oxide, which the added thickness mostly repeats.", "note": "This is one small glass. Its step scatters from glass to glass by 0.6 to 1.2 V, depending on the layer, so only the mean of many is a prediction. A state's shares are as the DFT code divides it among the atoms, and another division would give other shares.", "zero_of_the_shifts": "The blank only adds HfO₂ to HfO₂, which should shift nothing, yet its vacuum step lies 0.26 ± 0.05 V from that of the stack with no layer, for an unknown cause. So the zero of these shifts is unsure by about that much, and those from the blank were mostly more negative than the measured ones.", "threshold_shift_of_all_cells_V": {"mean": -0.784, "standard_error": 0.07, "cells": 127, "mean_from_the_stack_with_no_layer": -0.523}, "r2SCAN": {"vacuum_step_hafnia_less_silica_eV": -2.272, "slab_gap_eV": 2.223, "highest_filled_state_shares": {"O": 0.72, "Si": 0.03, "Hf": 0.01, "Pb": 0.23, "V": 0.02}, "lowest_empty_state_shares": {"O": 0.27, "Si": 0.0, "Hf": 0.06, "Pb": 0.0, "V": 0.67}, "threshold_shift_V": 1.256, "largest_force_left_eV_per_angstrom": 0.116, "dopants": {"Pb": {"effective_coordination_number": 3.35, "oxygen_bond_angstrom": 2.339, "share_of_its_oxygens_on_Si": 0.53, "share_of_its_oxygens_on_Hf": 0.47}, "V": {"effective_coordination_number": 3.76, "oxygen_bond_angstrom": 1.703, "share_of_its_oxygens_on_Si": 0.25, "share_of_its_oxygens_on_Hf": 0.62}}, "Si_O_Si_bridges": 41, "oxygens_on_one_Si": 14, "O_O_bonds": 0}, "structure_from_the_learned_potentials": {"cell_angstrom": [10.5, 10.5, 30.0], "elements": "O Si O O O Si Si Si Si O O Si O O O O Si O O O O O O Si O Si O O O O O Si O O O O Si O O Si O O Si O Si Si O O O Si Si Si Si O Si Si O Si O O O Si Si O O O O O O O O O O Hf O O O Hf Hf Hf O O O Hf O O O O Hf Hf Hf Hf O Hf Hf O O O O O Hf Hf O O O Hf Hf Hf O O O O O O O Hf O O O O O O O Hf O O Hf Hf Hf O O Hf O O O O Hf O O O O O O Hf Pb O O O Pb Pb O O O Pb O Pb V O O V Pb O O", "tags": "1001110111111100000110001101011101111010101110000101000111010000011100012222111221212111111121221122212122212222111211122112121221112211221122121111111111111111111", "positions_angstrom": [[1.62, 10.416, 11.72], [4.524, 10.298, 5.886], [1.972, 4.996, 6.432], [3.134, 0.142, 9.613], [3.06, 4.796, 12.074], [3.772, 3.392, 11.789], [3.104, 3.962, 7.002], [2.161, 2.931, 15.883], [5.478, 9.481, 11.431], [0.625, 8.3, 10.474], [0.897, 2.874, 14.865], [0.626, 9.138, 11.891], [2.747, 2.157, 11.51], [7.848, 4.296, 11.261], [4.598, 0.019, 7.524], [3.506, 0.895, 5.223], [0.924, 6.164, 6.897], [7.426, 4.479, 6.279], [9.435, 8.549, 8.596], [6.088, 1.898, 14.945], [6.984, 10.022, 11.698], [1.912, 10.171, 6.827], [0.801, 6.593, 8.466], [9.848, 1.529, 6.23], [2.459, 4.461, 16.286], [9.915, 3.502, 14.978], [3.828, 8.836, 5.662], [8.557, 1.679, 11.964], [4.62, 3.964, 6.335], [4.784, 3.052, 13.014], [4.869, 6.04, 10.027], [10.271, 7.446, 9.424], [3.237, 8.404, 8.18], [4.354, 0.105, 11.871], [9.594, 7.793, 15.1], [7.867, 7.706, 17.046], [2.96, 0.609, 11.157], [7.57, 10.186, 7.479], [9.295, 3.677, 13.479], [2.565, 8.672, 6.706], [9.606, 9.72, 12.092], [9.697, 3.078, 6.637], [8.954, 3.242, 11.969], [5.024, 8.168, 12.24], [7.939, 7.964, 15.391], [2.15, 1.126, 6.106], [9.974, 0.565, 7.543], [9.91, 5.659, 6.513], [6.497, 2.114, 6.866], [4.763, 4.602, 9.362], [7.138, 0.727, 6.296], [8.454, 0.149, 11.42], [8.919, 4.444, 6.985], [8.658, 4.427, 8.603], [4.135, 9.626, 8.809], [8.981, 4.771, 10.138], [5.318, 9.203, 9.807], [4.866, 2.863, 14.624], [6.092, 4.233, 8.481], [1.285, 8.187, 12.979], [2.488, 2.455, 7.001], [8.942, 10.105, 8.361], [6.124, 3.7, 6.938], [1.508, 7.546, 6.223], [8.492, 1.073, 5.451], [9.341, 6.357, 10.195], [8.699, 0.235, 9.817], [10.081, 3.74, 10.842], [3.309, 4.565, 8.467], [6.03, 0.002, 5.35], [0.724, 1.404, 5.373], [4.693, 3.411, 10.45], [3.565, 2.679, 22.959], [5.315, 3.796, 23.241], [0.068, 5.206, 22.759], [5.308, 5.166, 24.71], [1.867, 4.091, 21.103], [7.094, 10.286, 20.669], [6.979, 5.069, 20.528], [7.068, 1.213, 24.35], [7.066, 10.456, 22.768], [8.561, 1.055, 20.241], [1.814, 10.416, 24.722], [5.051, 2.638, 19.305], [7.062, 7.93, 22.951], [5.25, 9.211, 21.121], [5.248, 6.448, 20.12], [1.81, 2.192, 17.29], [1.658, 7.985, 19.032], [3.674, 10.457, 20.708], [0.205, 5.318, 20.647], [3.66, 6.004, 16.231], [3.553, 5.206, 22.759], [1.83, 2.965, 19.097], [8.818, 3.794, 23.244], [8.812, 5.169, 24.711], [3.141, 9.608, 18.906], [5.596, 1.135, 20.477], [8.82, 10.417, 24.72], [5.315, 10.417, 24.724], [5.312, 9.047, 23.251], [3.626, 5.347, 20.634], [3.562, 10.455, 22.767], [1.797, 9.486, 21.04], [0.067, 2.679, 22.961], [3.558, 6.458, 24.344], [1.816, 3.797, 23.247], [10.375, 0.032, 20.616], [0.067, 10.457, 22.763], [0.061, 7.931, 22.954], [5.319, 2.359, 24.77], [1.808, 7.61, 24.774], [7.223, 9.146, 19.037], [5.466, 6.126, 17.236], [4.82, 1.319, 17.763], [3.566, 1.21, 24.35], [8.851, 4.379, 21.02], [2.985, 7.131, 17.851], [7.651, 6.531, 19.328], [1.818, 2.359, 24.778], [5.313, 7.607, 24.772], [5.072, 4.362, 15.301], [10.263, 7.112, 20.019], [7.06, 6.46, 24.34], [3.232, 1.777, 20.047], [7.058, 5.205, 22.755], [5.937, 7.534, 18.479], [8.813, 9.047, 23.247], [0.067, 1.208, 24.351], [0.008, 9.465, 18.908], [1.707, 6.931, 15.46], [8.988, 8.054, 18.791], [7.069, 2.68, 22.957], [8.808, 7.609, 24.771], [3.625, 4.134, 19.011], [4.15, 6.882, 14.553], [1.811, 9.047, 23.247], [3.561, 7.93, 22.96], [5.253, 3.974, 21.128], [6.777, 3.703, 19.055], [1.812, 5.167, 24.721], [8.816, 2.36, 24.777], [8.829, 9.156, 21.14], [0.061, 6.461, 24.344], [9.055, 2.699, 18.609], [5.206, 9.041, 17.239], [10.047, 5.058, 15.602], [0.33, 4.349, 18.929], [7.37, 0.728, 16.177], [3.23, 8.869, 13.985], [8.953, 2.67, 15.944], [2.121, 6.627, 20.452], [3.004, 10.214, 16.23], [5.696, 6.086, 13.034], [0.14, 7.252, 17.572], [7.1, 4.881, 16.223], [4.031, 10.253, 17.461], [3.429, 2.282, 15.128], [7.22, 6.672, 14.735], [0.159, 6.697, 15.896], [2.952, 6.657, 10.913], [7.471, 9.404, 14.926], [0.526, 1.72, 19.89]]}, "structure_after_r2SCAN": {"cell_angstrom": [10.5, 10.5, 30.0], "elements": "O Si O O O Si Si Si Si O O Si O O O O Si O O O O O O Si O Si O O O O O Si O O O O Si O O Si O O Si O Si Si O O O Si Si Si Si O Si Si O Si O O O Si Si O O O O O O O O O O Hf O O O Hf Hf Hf O O O Hf O O O O Hf Hf Hf Hf O Hf Hf O O O O O Hf Hf O O O Hf Hf Hf O O O O O O O Hf O O O O O O O Hf O O Hf Hf Hf O O Hf O O O O Hf O O O O O O Hf Pb O O O Pb Pb O O O Pb O Pb V O O V Pb O O", "tags": "1001110111111100000110001101011101111010101110000101000111010000011100012222111221212111111121221122212122212222111211122112121221112211221122121111111111111111111", "positions_angstrom": [[1.607, 10.365, 11.726], [4.524, 10.298, 5.886], [1.972, 4.996, 6.432], [3.122, 0.122, 9.613], [3.066, 4.763, 12.075], [3.742, 3.343, 11.775], [3.104, 3.962, 7.002], [2.152, 2.69, 15.955], [5.456, 9.449, 11.444], [0.605, 8.268, 10.508], [0.881, 2.626, 14.944], [0.589, 9.11, 11.922], [2.706, 2.126, 11.472], [7.872, 4.295, 11.296], [4.598, 0.019, 7.524], [3.506, 0.895, 5.223], [0.924, 6.164, 6.897], [7.426, 4.479, 6.279], [9.435, 8.549, 8.596], [6.091, 1.817, 14.961], [6.96, 9.997, 11.712], [1.912, 10.171, 6.827], [0.801, 6.593, 8.466], [9.848, 1.529, 6.23], [2.444, 4.219, 16.364], [9.902, 3.27, 15.003], [3.828, 8.836, 5.662], [8.516, 1.662, 11.948], [4.62, 3.964, 6.335], [4.704, 2.925, 13.018], [4.858, 6.02, 10.038], [10.265, 7.441, 9.423], [3.237, 8.404, 8.18], [4.32, 0.06, 11.882], [9.571, 7.542, 15.171], [7.858, 7.393, 17.117], [2.933, 0.571, 11.156], [7.57, 10.186, 7.479], [9.352, 3.566, 13.492], [2.565, 8.672, 6.706], [9.575, 9.713, 12.11], [9.697, 3.078, 6.637], [8.968, 3.209, 11.966], [5.025, 8.135, 12.264], [7.918, 7.719, 15.474], [2.15, 1.126, 6.106], [9.974, 0.565, 7.543], [9.91, 5.659, 6.513], [6.497, 2.114, 6.866], [4.76, 4.585, 9.363], [7.138, 0.727, 6.296], [8.426, 0.13, 11.414], [8.919, 4.444, 6.985], [8.658, 4.427, 8.603], [4.135, 9.626, 8.809], [8.986, 4.751, 10.14], [5.301, 9.185, 9.821], [4.81, 2.706, 14.618], [6.092, 4.233, 8.481], [1.196, 8.181, 13.057], [2.488, 2.455, 7.001], [8.942, 10.105, 8.361], [6.124, 3.7, 6.938], [1.508, 7.546, 6.223], [8.492, 1.073, 5.451], [9.349, 6.336, 10.194], [8.684, 0.216, 9.822], [10.081, 3.697, 10.824], [3.309, 4.565, 8.467], [6.03, 0.002, 5.35], [0.724, 1.404, 5.373], [4.686, 3.389, 10.452], [3.598, 2.325, 23.08], [5.348, 3.442, 23.362], [0.102, 4.852, 22.88], [5.342, 4.813, 24.831], [1.898, 3.721, 21.224], [7.136, 9.921, 20.777], [7.014, 4.699, 20.614], [7.101, 0.859, 24.471], [7.099, 10.102, 22.889], [8.6, 0.688, 20.338], [1.847, 10.062, 24.843], [5.076, 2.266, 19.422], [7.096, 7.576, 23.072], [5.282, 8.846, 21.238], [5.276, 6.068, 20.224], [1.836, 1.917, 17.356], [1.663, 7.619, 19.131], [3.708, 10.099, 20.828], [0.239, 4.954, 20.762], [3.656, 5.772, 16.238], [3.587, 4.853, 22.88], [1.859, 2.602, 19.202], [8.852, 3.44, 23.364], [8.845, 4.815, 24.832], [3.142, 9.28, 19.023], [5.625, 0.762, 20.59], [8.854, 10.063, 24.841], [5.349, 10.063, 24.844], [5.346, 8.693, 23.372], [3.657, 4.971, 20.748], [3.595, 10.101, 22.888], [1.829, 9.123, 21.183], [0.101, 2.326, 23.082], [3.592, 6.104, 24.465], [1.849, 3.443, 23.368], [10.405, -0.338, 20.73], [0.1, 10.103, 22.884], [0.095, 7.577, 23.075], [5.352, 2.006, 24.891], [1.841, 7.256, 24.895], [7.261, 8.775, 19.158], [5.444, 5.828, 17.316], [4.815, 0.976, 17.859], [3.6, 0.856, 24.471], [8.876, 4.025, 21.142], [2.967, 6.828, 17.914], [7.671, 6.161, 19.401], [1.851, 2.005, 24.898], [5.346, 7.253, 24.893], [4.972, 4.211, 15.291], [10.288, 6.722, 20.076], [7.094, 6.106, 24.46], [3.27, 1.423, 20.177], [7.091, 4.852, 22.876], [5.949, 7.184, 18.592], [8.847, 8.694, 23.368], [0.101, 0.854, 24.472], [0.02, 9.09, 19.032], [1.677, 6.675, 15.448], [9.008, 7.669, 18.85], [7.103, 2.326, 23.078], [8.842, 7.255, 24.892], [3.654, 3.767, 19.126], [4.142, 6.805, 14.64], [1.844, 8.694, 23.368], [3.594, 7.576, 23.081], [5.289, 3.608, 21.245], [6.82, 3.314, 19.165], [1.845, 4.814, 24.842], [8.85, 2.006, 24.898], [8.858, 8.802, 21.283], [0.094, 6.107, 24.465], [9.085, 2.322, 18.661], [5.208, 8.711, 17.38], [10.014, 4.796, 15.702], [0.346, 3.971, 19.061], [7.306, 0.552, 16.194], [3.179, 8.792, 14.016], [8.911, 2.4, 15.909], [2.147, 6.242, 20.539], [3.0, 9.854, 16.327], [5.635, 6.045, 13.052], [0.155, 6.937, 17.621], [7.053, 4.62, 16.197], [4.018, 9.905, 17.566], [3.422, 2.054, 15.18], [7.188, 6.448, 14.786], [0.149, 6.433, 15.934], [2.932, 6.62, 10.889], [7.447, 9.17, 15.038], [0.578, 1.326, 19.973]]}, "run_times": ["melt and quench of 2 cells with the learned potential PET-MAD, 64 runs (163 atoms): 3,244 to 5,828 s each on 4 vCPUs (AMD EPYC, Intel Xeon).", "r²SCAN relaxation, 127 runs (163 atoms): 108 to 819 s each on 16 vCPUs (AMD EPYC, Intel Xeon).", "HSE06 single point, 4 runs (163 atoms): 756 to 891 s each on 16 vCPUs (AMD EPYC)."]}